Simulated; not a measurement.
{"formula": "MnWO4", "space_group": "P2/c", "property": "the elastic constants, and the bulk, shear and Young's moduli, in a hybrid", "method": {"name": "small strains in a hybrid, starting from the crystal as relaxed in r²SCAN0", "program": "dft", "run_in": "r²SCAN0", "as_run": ["The DFT code strained the relaxed crystal in r²SCAN0. Its stresses aren't corrected for its coarse k-mesh, since r²SCAN may not hold this insulator's state."], "in_general": "The crystal is strained slightly along each independent direction, in the hybrid that relaxed it and its own magnetic order. Each cell's atoms are relaxed on a coarse k-mesh, and r²SCAN's change of stress on a fine one corrects for that, except in a magnetic or correlated insulator, or where a strain nearly closes r²SCAN's gap. The moduli are Hill's means at 0 K. The DFT code relaxes the crystal and each strained cell's atoms, and gives the stresses. Our own scripts combine them and fit the constants."}, "caution": "Some of these results are doubtful; see the notes after them.", "values": {"bulk_modulus_in_GPa": 148, "shear_modulus_in_GPa": 56, "Young's_modulus_in_GPa": 148}, "structure": {"cell": {"a": 4.808, "b": 5.743, "c": 4.962, "beta": 91.06}, "sites": [["Mn", "2e", 0, 0.1843, 0.25], ["W", "2f", 0.5, 0.6808, 0.25], ["O", "4g", 0.2501, 0.1269, 0.6059], ["O", "4g", 0.2906, 0.3977, 0.0563]], "relaxed_in": "r²SCAN0", "starting_structure": "a measured one from the Crystallography Open Database"}, "notes_on_the_results": {"notes": ["The DFT code strained the relaxed crystal in r²SCAN0. Its stresses aren't corrected for its coarse k-mesh, since r²SCAN may not hold this insulator's state.", "Elastic constants in GPa (atoms relaxed under strains of about 1%, x along a and y in the plane of a and b): C₁₁ = 223, C₁₂ = 103, C₁₃ = 118, C₂₂ = 196, C₂₃ = 101, C₃₃ = 287, C₄₄ = 67.4, C₅₅ = 75.6, C₆₆ = 33.1, C₁₅ = 6.7, C₂₅ = −11.3, C₃₅ = 18.3, C₄₆ = −17.7.", "A polycrystal, by Hill's mean: bulk modulus 148 GPa, shear modulus 55.6 GPa, Young's modulus 148 GPa, Poisson's ratio 0.33."]}, "run_times": {"this_calculation": ["r²SCAN0 relaxation in a fixed cell for the elastic constants, 9 runs (24 atoms, 24 k-points, spin-polarised): from 5.5 min (2 steps) to 44 min (10 steps) on 16 vCPUs, summing to 3.8 h."]}}